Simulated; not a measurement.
{"formula": "LaUTiO6", "space_group": "P-31c", "property": "relaxed structure and formation energy", "method": {"name": "r²SCAN+U (U = 1 eV on uranium and 1.4 eV on Ti)", "program": "dft", "known_error": "On oxides and halides of Ce and uranium in our tests, it missed measured formation enthalpies by 0.04 eV per atom on average."}, "notes": ["A learned potential took the relaxation's first steps, and DFT finished it. No distortion of lower symmetry was looked for, except any that an order of spins or orbitals brings, so the crystal may be unstable against one.", "The values with spin–orbit coupling rest on a further run, with no atom moved and the spins started along c. All the others leave it out.", "The hull is built from a list of measured and predicted phases of these elements, in the same method. Most of those were relaxed by a learned potential and then loosely by DFT, which in a few left the potential's cell as it was.", "The energies of the metals with a U, and of O₂, F₂ and Cl₂, each have a shift that is fitted to measured formation enthalpies.", "Our list of phases has no other structure of this formula, so none was compared.", "The moments on uranium are the spins alone, without the orbital moment, which opposes the spin and is usually as large or larger. The real moments on uranium, and their order, may be quite different, or they may vanish.", "Uranium has no stable isotope, so this crystal is radioactive.", "The formation energy isn't corrected for spin–orbit coupling.", "In our tests on UO₂, CeO₂ and CeF₃, the gap in r²SCAN+U was about 1 to 3 eV too narrow (against the measured gaps in Chen and Kaltsoyannis, J. Phys. Chem. C 126, 11426, 2022; Lukens et al., Chemical Science, 2023; and Itoh et al., Journal of Luminescence, 2009).", "With spin–orbit coupling a gap in r²SCAN+U is usually too narrow, so it needn't be nearer the real one than the gap without.", "r²SCAN+U can choose the wrong magnetic order, or give one to a crystal that really has none."], "caution": "Some of these results are doubtful; see the notes after them.", "structure": {"cell": {"a": 5.494, "c": 10.098}, "sites": [["La", "2b", 0, 0, 0], ["U", "2c", "1/3", "2/3", 0.25], ["Ti", "2d", "2/3", "1/3", 0.25], ["O", "12i", 0.023, 0.3753, 0.6427]], "relaxed_in": "r²SCAN+U (U = 1 eV on uranium and 1.4 eV on Ti)", "before_relaxation": {"source": "a calculated one from the Alexandria database", "space_group": "P-31c", "cell": {"a": 5.504, "c": 10.182}, "sites": [["La", "2b", 0, 0, 0], ["U", "2c", "1/3", "2/3", 0.25], ["Ti", "2d", "2/3", "1/3", 0.25], ["O", "12i", 0.021, 0.3733, 0.6426]]}}, "values": {"formation_energy_eV_per_atom": -3.548, "energy_above_hull_meV_per_atom": 59, "band_gap_eV": 2.14, "gap_is_direct": true, "least_direct_gap_eV": 2.14, "density_g_per_cm3": 6.55, "volume_Å3_per_atom": 14.66, "magnetic_order": "ferromagnetic", "kind_of_order_is_decided_in_this_method": false, "net_moment_μB_per_formula_unit": 1.0, "band_gap_with_spin_orbit_eV": 1.97, "dimensions_of_bonding": 3, "is_polar": false, "nearest_neighbours_Å": {"Ti–O": 1.98, "U–O": 2.15, "La–O": 2.47}, "neighbours": {"La": "6 O at 2.47 Å [LaO₆ octahedron]", "U": "6 O at 2.15 Å [UO₆ octahedron, angles 76 to 97°]", "Ti": "6 O at 1.98 Å [TiO₆ octahedron, angles 83 to 93°]", "O": "1 Ti at 1.98 Å, 1 U at 2.15 Å and 1 La at 2.47 Å"}, "shortest_distances_of_other_pairs_Å": {"U–Ti": 3.17}, "lowest_mixture_of_other_formulas": [{"formula": "LaUO4", "space_group": "R-3m", "share_of_atoms": 0.667, "formation_energy_eV_per_atom": -3.758, "structure_is_from": "the Materials Project"}, {"formula": "TiO2", "space_group": "I4_1/amd", "share_of_atoms": 0.333, "formation_energy_eV_per_atom": -3.301, "structure_is_from": "the Materials Project"}], "energy_above_that_mixture_meV_per_atom": 59}, "notes_on_the_results": {"notes": ["The lowest orders that were compared lie within 1 meV per magnetic atom of each other, so in this method the crystal would order only below about 10 K, if at all, unless other pairs of spins couple more strongly.", "Through its 6 O, La shares corners with 6 U and 6 Ti. Through its 6 O, U shares edges with 3 Ti, and corners with 6 La. Through its 6 O, Ti shares edges with 3 U, and corners with 6 La.", "The formation energy is relative to double hcp La, uranium's fitted energy, Ti's fitted energy and O₂'s fitted energy.", "The TiO₂ in the mixture lies 8 meV per atom below its usual form, which is in space group P4_2/mnm (COD 9001681).", "The magnetic order is undecided, since the lowest states are too close to rank with confidence.", "Occupations of the f and d shells' natural orbitals, out of 1 for each spin, with U = 1.4 eV on Ti and 1 eV on uranium: U, majority 0.99, 0.25, 0.21 × 2, 0.08, 0.07 × 2 and minority 0.20, 0.16 × 2, 0.08, 0.07 × 2, 0.01; Ti, 0.30 × 2, 0.16 × 2, 0.15 in both spins. These 5f orbitals are found without spin–orbit coupling, which would mix them, so the real states are combinations of them.", "The electrons with a U may settle in several states, and this is the lowest that a search found in this cell.", "The band gap is direct, at a point near k = (0.29, 0, 0). Both edges of the gap belong to the majority spin. The valence bands are as high at M, to within 0.01 eV. Here k is in the reciprocal axes of the conventional cell."]}, "run_times": {"relaxation_and_ground_state": ["The learned potential PET-OMat, first guess at the structure, which DFT may not use (18 atoms): 10 s on 4 vCPUs (AMD EPYC).", "r²SCAN+U single point, 8 runs: from 18 s (18 atoms, 32 k-points, light settings) to 70 s (36 atoms, 16 k-points, spin-polarised, light settings) on 4 vCPUs (Intel Xeon), summing to 5.1 min.", "r²SCAN+U single point, 5 runs (spin-polarised): from 14 s (18 atoms, 196 k-points) to 41 s (36 atoms, 16 k-points, light settings) on 16 vCPUs, summing to 2.4 min.", "r²SCAN+U search for the lowest filling of the orbitals, 2 runs (18 atoms, 12 k-points, spin-polarised, light settings): 22 to 34 s each on 4 vCPUs (Intel Xeon).", "r²SCAN+U relaxation (18 atoms, 48 k-points, spin-polarised, 5 steps): 34 s on 16 vCPUs (AMD EPYC).", "r²SCAN+U single point with band energies, 2 runs (18 atoms, 196 k-points, spin-polarised): 21 s (bands at 61 k-points) and 37 s (bands at 38 k-points) on 16 vCPUs (AMD EPYC).", "r²SCAN+U single point with band energies (18 atoms, 32 k-points, bands at 18 k-points, spin-polarised): 71 s on 4 vCPUs (Intel Xeon).", "r²SCAN+U+SOC single point with band energies, 2 runs (18 atoms, 32 k-points): 90 s (bands at 18 k-points) and 6.1 min (with a search for the band edges over many further k-points) on 16 vCPUs (Intel Xeon).", "Together these used 3.6 vCPU-hours."]}}